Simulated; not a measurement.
{"formula": "NH4Ga(NH3)F4", "space_group": "C2/m", "property": "band gap under pressure", "method": {"name": "r²SCAN+rVV10, from cells of slightly less and more volume with the shape and atoms relaxed, at 0 K", "program": "dft", "known_error": "In our tests of r²SCAN on nine mostly stiff crystals without moments, the gap's dE/d ln V was on average 1.0 eV from the measured one and its dE/dP 7 meV per GPa, though a soft crystal's error per GPa can be many times that."}, "notes": ["Its molecules, chains or layers are only weakly bound to one another, so the modulus, and any slope per GPa, is rough.", "The remaining notes are on the crystal's structure and ground state.", "The gap in r²SCAN+rVV10 is typically 20 to 30% too narrow, by our tests."], "caution": "Some of these results are doubtful; see the notes after them.", "structure": {"cell": {"a": 10.139, "b": 6.488, "c": 7.386, "beta": 115.85}, "sites": [["Ga", "2a", 0, 0, 0], ["Ga", "2c", 0, 0, 0.5], ["N", "4i", 0.2115, 0, 0.0472], ["N", "4i", 0.376, 0, 0.6507], ["H", "4i", 0.2214, 0, 0.916], ["H", "4i", 0.4045, 0, 0.5351], ["H", "4i", 0.4636, 0, 0.7898], ["H", "8j", 0.1868, 0.3731, 0.3589], ["H", "8j", 0.2353, 0.3741, 0.8701], ["F", "4g", 0, 0.2862, 0], ["F", "4i", 0.0777, 0, 0.3018], ["F", "8j", 0.1355, 0.2061, 0.6455]], "relaxed_in": "r²SCAN+rVV10", "starting_structure": "a calculated one from the Materials Project"}, "values": {"gap_slope_with_pressure_meV_per_GPa": 45.1, "gap_slope_with_log_volume_eV": -1.36, "least_direct_gap_slope_with_log_volume_eV": -1.74, "hydrostatic_bulk_modulus_GPa": 30.3}, "ground_state": {"method": "r²SCAN+rVV10", "program": "dft", "energy_above_hull_meV_per_atom": 5, "band_gap_eV": 6.01, "magnetic_order": "none"}, "notes_on_the_results": {"notes": ["With 2% less and more volume (steps of 0.02 in ln V), and the shape and atoms relaxed, the pressure changes by +0.64 and −0.57 GPa, which is a bulk modulus of 30.3 GPa. Each 1% of volume changes a by 0.63%, b by 0.25% and c by 0.21%, and the angles too.", "The r²SCAN+rVV10 gap changes by +28 meV when squeezed and by −27 meV when stretched, so dE/d ln V is −1.36 eV and dE/dP is 45.1 meV per GPa.", "The least direct gap changes by +35 meV when squeezed and by −34 meV when stretched, so its dE/d ln V is −1.74 eV and its dE/dP is 57.4 meV per GPa.", "A small strain leads to a lower energy, so the structure may be unstable, and these results are for it with its symmetry kept."]}, "run_times": {"this_property": ["r²SCAN+rVV10 relaxation in a fixed cell, 7 runs (28 atoms, 180 k-points): from 10 s (1 step) to 22 s (5 steps) on 16 vCPUs (AMD EPYC), summing to 1.9 min.", "r²SCAN+rVV10 single point with band energies, 3 runs (28 atoms, 45 k-points): from 7 s (bands at 51 k-points) to 7 s (bands at 50 k-points) on 16 vCPUs (AMD EPYC), summing to 21 s.", "Together these used 36 vCPU-minutes."]}}